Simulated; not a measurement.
{"formula": "Ba2MgBiSb", "space_group": "Cmc2_1", "property": "Mössbauer parameters", "of": {"nucleus": "121Sb"}, "method": {"name": "r²SCAN+rVV10", "program": "dft", "known_error": "In our tests its isomer shifts missed 16 measured ones by 0.5 mm/s on average, and its quadrupole couplings missed 83 measured ones of various elements, three of them Sb's, by 10% in the median."}, "notes": ["The parameters are for atoms at rest. Velocities are for the γ ray of 37.13 keV. The coupling is eQVzz, for the ground level's tabulated quadrupole moment Q of −543 mb (Stone, IAEA, INDC(NDS)-0833, 2021).", "The isomer shift is against InSb, from the density at the nucleus by a straight line that is fitted to the measured shifts of 16 sites. In our tests that line put InSb itself at +0.47 mm/s, and not at zero. How well it ranks similar crystals hasn't been tested.", "Spin–orbit coupling is left out, which can move the gradients at and beside Bi and Sb. In our tests it moved some heavy elements' by next to nothing, and Bi's in Bi₂Se₃ by over half.", "Where the asymmetry is near 1, the signs and Vzz's axis say little.", "The remaining notes are on the crystal's structure and ground state.", "The ground state's two gaps alone don't show whether spin–orbit coupling has inverted the bands.", "Without spin–orbit coupling, the gap in r²SCAN+rVV10 of a compound of Pb, Bi or Po can be far wider than the real one, as it is in PbTe and Bi₂Te₃.", "With spin–orbit coupling a gap in r²SCAN+rVV10 is usually too narrow, unless the bands are inverted, so it needn't be nearer the real one than the gap without."], "structure": {"cell": {"a": 4.957, "b": 18.597, "c": 8.423}, "sites": [["Ba", "4a", 0, 0.033, 0], ["Ba", "4a", 0, 0.2022, 0.3171], ["Mg", "4a", 0, 0.4085, 0.145], ["Bi", "4a", 0, 0.1693, 0.7258], ["Sb", "4a", 0, 0.44, 0.7946]], "relaxed_in": "r²SCAN+rVV10", "starting_structure": "a calculated one from the Open Quantum Materials Database"}, "values": {"sites": {"Sb": {"isomer_shift_mm_per_s": 1.18, "quadrupole_coupling_mm_per_s": -5.48, "Vzz_1e21_V_per_m2": 12.5, "asymmetry": 0.83, "Vzz_axis": "at 37° to its shortest bond (to Mg)"}}}, "ground_state": {"method": "r²SCAN+rVV10", "program": "dft", "energy_above_hull_meV_per_atom": 5, "magnetic_order": "none"}, "notes_on_the_results": {"notes": ["By Löwdin's projections, Sb's valence shell holds 1.58 s and 4.20 p electrons, of which the p orbital along the axis of Vzz holds 1.39 electrons, and the two across it 1.40 each on average. These counts move charge from anions to cations, so they compare only between sites with like neighbours, and to about 0.03 electron. In our tests an imbalance of under 0.2 electron followed the gradient poorly. In a few test crystals an s electron was worth about −19 mm/s of shift, and a p electron +1."]}, "run_times": {"this_property": ["r²SCAN+rVV10 single point with electric field gradients (10 atoms, 144 k-points): 35 s on 4 vCPUs (AMD EPYC).", "r²SCAN+rVV10 single point (10 atoms, 144 k-points): 48 s on 4 vCPUs (AMD EPYC).", "Together these used 5.5 vCPU-minutes."]}}